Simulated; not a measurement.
{"formula": "SiSeS", "space_group": "Ima2", "property": "band gap under pressure", "method": {"name": "r²SCAN+rVV10, from cells of slightly less and more volume with the shape and atoms relaxed, at 0 K", "program": "dft", "known_error": "In our tests of r²SCAN on nine mostly stiff crystals without moments, the gap's dE/d ln V was on average 1.0 eV from the measured one and its dE/dP 7 meV per GPa, though a soft crystal's error per GPa can be many times that."}, "notes": ["Its molecules, chains or layers are only weakly bound to one another, so the modulus, and any slope per GPa, is rough.", "The remaining notes are on the crystal's structure and ground state.", "The gap in r²SCAN+rVV10 is typically 20 to 30% too narrow, by our tests."], "structure": {"cell": {"a": 5.672, "b": 5.731, "c": 9.7}, "sites": [["Si", "4a", 0, 0, 0], ["Se", "4b", 0.25, 0.2289, 0.1238], ["S", "4b", 0.25, 0.6974, 0.383]], "relaxed_in": "r²SCAN+rVV10", "starting_structure": "a calculated one from the Open Quantum Materials Database"}, "values": {"gap_slope_with_pressure_meV_per_GPa": -233, "gap_slope_with_log_volume_eV": 2.81, "least_direct_gap_slope_with_log_volume_eV": 1.69, "hydrostatic_bulk_modulus_GPa": 12.1}, "ground_state": {"method": "r²SCAN+rVV10", "program": "dft", "energy_above_hull_meV_per_atom": 15, "band_gap_eV": 2.53, "magnetic_order": "none"}, "notes_on_the_results": {"notes": ["With 2% less and more volume (steps of 0.02 in ln V), and the shape and atoms relaxed, the pressure changes by +0.26 and −0.22 GPa, which is a bulk modulus of 12.1 GPa. Each 1% of volume changes a by 0.08%, b by 0.50% and c by 0.42%.", "The r²SCAN+rVV10 gap changes by −57 meV when squeezed and by +56 meV when stretched, so dE/d ln V is 2.81 eV and dE/dP is −233.0 meV per GPa.", "The least direct gap changes by −33 meV when squeezed and by +35 meV when stretched, so its dE/d ln V is 1.69 eV and its dE/dP is −140.0 meV per GPa."]}, "run_times": {"this_property": ["r²SCAN+rVV10 relaxation in a fixed cell, 6 runs (6 atoms, 245 k-points): from 6 s (1 step) to 14 s (4 steps) on 16 vCPUs (AMD EPYC), summing to 61 s.", "r²SCAN+rVV10 single point with band energies, 3 runs (6 atoms, 72 k-points, bands at 58 k-points): 12 to 13 s each on 4 vCPUs (AMD EPYC), summing to 38 s.", "Together these used 19 vCPU-minutes."]}}